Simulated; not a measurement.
{"title": "Zr dissolved in Mo₃Al", "series": ["Guests in Mo₃Al, on the Al site", "Guests in Mo₃Al, on the Mo site", "Zr in intermetallic compounds, on a host atom's site"], "method": "Plane-wave PAW DFT in our DFT code, in a neutral periodic cell of the ideal crystal, of fixed size, at 0 K, with no zero-point energy or spin–orbit coupling. The learned potential PET-MAD-S 1.6 proposed starting structures, and gives none of the values. r²SCAN relaxed them with quicker settings: a 2×2×2 k-mesh, a smearing of 0.2 eV, coarser grids, larger cores for a host's late metals, and plane waves that fade out around 390 eV. r²SCAN's energies are single points at those structures, on a 5×5×5 mesh (interpolated from a coarser one) with that cutoff at 450 eV and a search for lower electronic and magnetic states, and are extrapolated from a smearing of 0.1 eV to none. PBEsol, RPBE and optB86b-vdW gave single points on the coarse mesh, with spin only where r²SCAN has moments and with those structures stretched to each one's own lattice, and take r²SCAN's correction for the mesh.", "definitions": "A solution energy is that of putting one guest atom in the crystal, and is positive where that costs energy. The guest comes from hexagonal close-packed Zr. A removed host atom goes to a reservoir at either of two limits. Each is where the host meets that pure element (body-centred cubic Mo; face-centred cubic Al) or, if that comes first, where the other element's vacancies cost nothing. Each method has its own limits, which are named as in r²SCAN. These are outer bounds, which ignore antisites, the host's other compounds and any that the guest would form. A relaxation volume is by how much the defect would swell a free crystal, from the cell's pressure. The strain energy is roughly what that swelling would take off the solution energy, and hasn't been taken off. A route's highest saddle includes the making of any vacancy, and so is its activation energy in equilibrium, along its easiest direction. Routes and sites that aren't listed aren't compared, and may be lower.", "known_errors": "These solution energies haven't been checked against measurements. In compounds, activation energies were on average 51% off the measured ones, and 9 of 10 were too high. That misses our mark for the values. In tests, a final mesh 1.6 times as dense moved 9 solution energies by 0.03 eV on average (0.9% of their size, and 0.06 eV at most). Cells of twice the size moved 15 solution energies by 0.05 eV on average (1.4% of their size, and 0.19 eV at most). VASP in our DFT code's place moved 9 solution energies by 0.01 eV on average (0.3% of their size, and 0.03 eV at most).", "doubts": ["Some of these results are doubtful; see the notes after them."], "host": {"name": "Mo₃Al", "structure": "Cr₃Si type (A15)", "space_group": "Pm-3n (223)", "r²SCAN lattice constants, Å": [4.947, 4.947, 4.947], "r²SCAN bulk modulus, GPa": 235, "supercell": "128 sites, at least 13.99 Å from their images", "formation energy, eV per atom": {"r²SCAN": -0.26, "PBEsol": -0.24, "RPBE": -0.23, "optB86b-vdW": -0.23}, "r²SCAN mean Bader charges, e": {"Mo": -0.39, "Al": 1.18}, "r²SCAN chemical potentials, in eV from the pure elements'": {"Mo-rich": {"Mo": 0.0, "Al": -1.03}, "Al-rich": {"Mo": -0.34, "Al": 0.0}}}, "sites": {"on the Mo site": {"solution energy, eV": {"against pure Mo": {"r²SCAN": 0.26, "PBEsol": 0.22, "RPBE": 0.25, "optB86b-vdW": 0.2}, "Mo-rich": {"r²SCAN": 0.26, "PBEsol": 0.22, "RPBE": 0.25, "optB86b-vdW": 0.2}, "Al-rich": {"r²SCAN": -0.08, "PBEsol": -0.09, "RPBE": -0.06, "optB86b-vdW": -0.11}}, "agreement": "r²SCAN, PBEsol, RPBE and optB86b-vdW put its value against pure Mo from 0.20 to 0.26 eV, a spread of 23% of r²SCAN's value.", "in r²SCAN": {"guest's nearest atoms' distances, Å": {"Mo": [2.53, 2.53, 3.06, 3.06, 3.06, 3.06, 3.06, 3.06, 3.06, 3.06], "Al": [2.8, 2.8, 2.8, 2.8]}, "guest's Bader charge, e": 1.1, "guest's Bader volume, Å³": 13.2, "guest's moment, μB": 0.0, "relaxation volume, Å³": 6.1, "those distances in the perfect crystal, Å": {"Mo": [2.47, 2.47, 3.03, 3.03, 3.03, 3.03, 3.03, 3.03, 3.03, 3.03], "Al": [2.77, 2.77, 2.77, 2.77]}, "guest's distance from the site, Å": 0.0, "largest move of a host atom, Å": 0.05, "strain energy of the fixed cell, eV": 0.01, "atoms around the guest (x y z from it, Å)": "Mo 2.53 0.00 0.00; Mo -2.53 0.00 0.00; Al 1.25 2.51 0.00; Al -1.25 0.00 -2.51; Al 1.25 -2.51 0.00; Al -1.25 0.00 2.51; Mo 1.25 1.24 -2.50; Mo -1.25 2.50 -1.24; Mo 1.25 -1.24 2.50; Mo -1.25 -2.50 1.24; Mo 1.25 -1.24 -2.50; Mo -1.25 2.50 1.24; Mo 1.25 1.24 2.50; Mo -1.25 -2.50 -1.24"}}, "on the Al site": {"solution energy, eV": {"against pure Al": {"r²SCAN": 2.13, "PBEsol": 1.97, "RPBE": 1.91, "optB86b-vdW": 1.87}, "Mo-rich": {"r²SCAN": 1.1, "PBEsol": 1.01, "RPBE": 0.99, "optB86b-vdW": 0.96}, "Al-rich": {"r²SCAN": 2.13, "PBEsol": 1.97, "RPBE": 1.91, "optB86b-vdW": 1.87}}, "agreement": "r²SCAN, PBEsol, RPBE and optB86b-vdW put its value against pure Al from 1.87 to 2.13 eV, a spread of 12% of r²SCAN's value.", "in r²SCAN": {"guest's nearest atoms' distances, Å": {"Mo": [2.82, 2.83, 2.83, 2.83, 2.83, 2.83, 2.83, 2.83, 2.83, 2.83, 2.83, 2.83]}, "guest's Bader charge, e": 1.19, "guest's Bader volume, Å³": 12.7, "guest's moment, μB": 0.0, "relaxation volume, Å³": 8.7, "those distances in the perfect crystal, Å": {"Mo": [2.77, 2.77, 2.77, 2.77, 2.77, 2.77, 2.77, 2.77, 2.77, 2.77, 2.77, 2.77]}, "guest's distance from the site, Å": 0.0, "largest move of a host atom, Å": 0.07, "strain energy of the fixed cell, eV": 0.03, "atoms around the guest (x y z from it, Å)": "Mo 0.00 -2.54 1.24; Mo 0.00 2.54 -1.24; Mo -2.54 1.24 0.00; Mo 1.24 0.00 -2.54; Mo 2.54 -1.24 0.00; Mo -1.24 0.00 2.54; Mo -2.54 -1.24 0.00; Mo 0.00 -2.54 -1.24; Mo -1.24 0.00 -2.54; Mo 2.54 1.24 0.00; Mo 1.24 0.00 2.54; Mo 0.00 2.54 1.24"}}}, "compared": {"Mo-rich": {"lowest of these sites": {"r²SCAN": "Mo site", "PBEsol": "Mo site", "RPBE": "Mo site", "optB86b-vdW": "Mo site"}, "each route's highest saddle over the guest on its lowest site, eV": {"by Mo vacancies": {"r²SCAN": 6.7, "PBEsol": 6.65, "RPBE": 6.13, "optB86b-vdW": 6.38}}}, "Al-rich": {"lowest of these sites": {"r²SCAN": "Mo site", "PBEsol": "Mo site", "RPBE": "Mo site", "optB86b-vdW": "Mo site"}, "each route's highest saddle over the guest on its lowest site, eV": {"by Mo vacancies": {"r²SCAN": 6.36, "PBEsol": 6.33, "RPBE": 5.82, "optB86b-vdW": 6.07}}}}, "notes_on_the_results": {"doubts": ["The route by Mo vacancies has doubts, which its own record lists."]}, "run_times": ["r²SCAN relaxation of the perfect supercell, in our DFT code (128 atoms): 73 s on 16 vCPUs (AMD EPYC).", "r²SCAN single points at the full cutoff, on the fine mesh with a search for lower electronic states, and on the coarse mesh, in our DFT code, 3 runs (128 atoms): 38 to 47 s each on one H100.", "single points in PBEsol, RPBE, optB86b-vdW, in our DFT code, 3 runs (128 atoms): 11 to 12 s each on one H100.", "relaxations of a reference crystal or molecule in each functional, in our DFT code, 8 runs (1 to 8 atoms): 5 to 21 s each on 8 vCPUs (AMD EPYC).", "a search for single sites' forms with the learned potential PET-MAD-S 1.6, which only proposes structures, 2 runs (128 atoms): 84 to 90 s each on 4 vCPUs (AMD EPYC).", "r²SCAN relaxations of one site, in our DFT code, 2 runs (128 atoms): 137 to 173 s each on 8 vCPUs (AMD EPYC 9755)."]}